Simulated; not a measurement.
{"formula": "LaPrH2Cl4", "space_group": "P-6m2", "property": "refractive index and optical absorption", "method": {"name": "r²SCAN+rVV10 by independent particles, moved to HSE06's gap, without excitons, local fields, phonons or spin–orbit coupling", "program": "our DFT code", "known_error": "We have no test with 4f electrons held in the core, and in our tests on 54 other crystals with direct gaps over 1.2 eV, it missed the refractive index measured below the gap by 3% on average."}, "notes": ["The onsets rest on HSE06's gap, which is too narrow in such halides, and leave out excitons, which lower a real edge and so take back part of that error. In our tests on five, that gap lay from 1.5 eV under the measured edge of absorption to 0.3 above it.", "The remaining notes are on the crystal's structure and ground state.", "Pr is calculated as trivalent, with its 4f electrons held in the core, so their moment and levels are left out. Its PAW file is pslibrary's, regenerated with an added f projector that was set by agreement with VASP.", "The gap in r²SCAN+rVV10 is usually too narrow, but the 4f levels that are left out, above all Pr's and Tb's, can really lie inside a wide gap, and make the real one narrower still."], "values": {"refractive_index_at_long_wavelengths": 1.93, "electronic_permittivity": 3.74, "refractive_index_at_589_nm": 1.98, "refractive_index_at_589_nm_by_polarisation": {"across c": 2.03, "along c": 1.87}, "birefringence_at_long_wavelengths": 0.139, "birefringence_at_589_nm": 0.155, "abbe_number": 31, "onset_of_direct_absorption_at_1_per_μm_eV": 5.48, "onset_above_band_gap_eV": 0.06, "onset_of_direct_absorption_at_10_per_μm_eV": 5.53, "direct_absorption_at_589_nm_per_μm": 0, "efficiency_of_an_ideal_solar_cell_0.5_μm_thick_by_direct_absorption_percent": 0.0}, "structure": {"cell": {"a": 3.994, "c": 12.88}, "sites": [["La", "1a", 0, 0, 0], ["Pr", "1b", 0, 0, 0.5], ["H", "1c", "1/3", "2/3", 0], ["H", "1f", "2/3", "1/3", 0.5], ["Cl", "2h", "1/3", "2/3", 0.3623], ["Cl", "2i", "2/3", "1/3", 0.1392]], "relaxed_in": "r²SCAN+rVV10", "starting_structure": "a calculated one from the Open Quantum Materials Database"}, "ground_state": {"method": "r²SCAN+rVV10", "program": "our DFT code", "energy_above_hull_meV_per_atom": 7, "magnetic_order_without_4f_moments": "none"}, "notes_on_the_results": {"notes": ["Every transition is moved up by 0.78 eV, which makes the least direct gap 5.42 eV, as in HSE06. That is also its band gap.", "The transition across r²SCAN+rVV10's least direct gap, at Γ, is forbidden or nearly so: its Kane energy 2|p|²/m is under 0.01 eV. The first transition at that point whose mean Kane energy is 1 eV or more lies 0.15 eV higher.", "Some polarisation reaches 1 per μm at 5.47 eV, and at 5.73 eV all of them do, a spread of 0.26 eV. By axis, it is first reached at 5.47 eV across c and 5.73 eV along c.", "Up to 12 eV, the mean ε₂, smoothed by 0.1 eV, has peaks of 5.2 at 5.9 eV, 4.6 at 6.7 eV, 5.9 at 7.5 eV and 7.6 at 8.7 eV.", "Local fields would lower the index and the absorption most for light polarised perpendicular to its layers. In our tests on four layered semiconductors, that index less the one within the layers was 0.2 to 0.6 too high, so a large birefringence may be half the real one, and a small one many times too small or of the wrong sign. The 4f electrons of Pr are held in the core, so every transition from or to them is missing, and the real crystal can absorb light below these onsets. r²SCAN+rVV10 misplaces the f levels of La, so the transitions from or to them are unreliable."]}, "run_times": {"this_property": ["Our DFT code, HSE06 single point with band energies (8 atoms, 50 k-points, bands at 5 k-points): 44 s on 16 vCPUs (Intel Xeon).", "Our DFT code, r²SCAN+rVV10 single point with independent-particle optics (8 atoms, 147 k-points, 77 bands, k·p interpolation between the k-points): 44 s on 4 vCPUs (Intel Xeon).", "Our DFT code, r²SCAN+rVV10 single point with independent-particle optics (8 atoms, 147 k-points, 1 k-point for the optics, 37 empty bands): 26 s on 4 vCPUs (Intel Xeon).", "Together these used 16 vCPU-minutes."]}}